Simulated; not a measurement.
{"formula": "Mg2TeSe", "space_group": "Cm", "property": "point defect", "of": {"defect": "interstitial Se"}, "method": {"name": "HSE06 supercell at one k-point, with the atoms held where r²SCAN+rVV10 left them after a search in PBEsol, and corrected for its size", "program": "VASP 6.6.1, with our DFT code for the band gap and the permittivities, and pydefect 0.10.1 for the correction"}, "notes": ["Charges from +2 to −2 were calculated, in a supercell of 48 atoms whose images lie 11.5 Å apart. There, at one mean-value k-point, away from Γ, VASP relaxed 18 defect structures with PBEsol, and then, with r²SCAN+rVV10, the best at each charge that the defect held. A relaxation stops, often at its first step in the second functional, once it is predicted to gain under 4 meV more in the first or 8 meV in the second, and that gain is counted. One that runs out of steps may have up to 50 meV left. The size correction (after Kumagai and Oba) uses a static permittivity of 7.0 to 7.1 by axis.", "Only its likeliest places were calculated, so a lower one may have been missed. Only the nearest neighbours are listed, so longer bonds may be left out.", "The remaining notes are on the crystal's structure and ground state.", "The gap in r²SCAN+rVV10 is typically 20 to 30% too narrow, by our tests.", "With spin–orbit coupling a gap in r²SCAN+rVV10 is usually too narrow, so it needn't be nearer the real one than the gap without."], "caution": "Some of these results are doubtful; see the notes after them.", "structure": {"cell": {"a": 14.476, "b": 4.377, "c": 7.567, "beta": 100.3}, "sites": [["Mg", "2a", 0, 0, 0], ["Mg", "2a", 0.2345, 0, 0.7426], ["Mg", "2a", 0.4795, 0, 0.4596], ["Mg", "2a", 0.7451, 0, 0.2121], ["Te", "2a", 0.4294, 0, 0.7971], ["Te", "2a", 0.6741, 0, 0.5307], ["Se", "2a", 0.1814, 0, 0.0488], ["Se", "2a", 0.9257, 0, 0.2862]], "relaxed_in": "r²SCAN+rVV10", "starting_structure": "a calculated one from the Alexandria database"}, "values": {"host_band_gap_eV": 3.01, "stable_charges": [2, 0, -2], "further_charges_may_be_stable": true, "transition_levels": [{"charges": "+2/0", "above_valence_band_eV": 0.35, "below_conduction_band_eV": 2.66}, {"charges": "0/-2", "above_valence_band_eV": 2.31, "below_conduction_band_eV": 0.7}]}, "ground_state": {"method": "r²SCAN+rVV10", "program": "our DFT code", "energy_above_hull_meV_per_atom": 26, "magnetic_order": "none"}, "notes_on_the_results": {"notes": ["VASP then ran HSE06 on five of the defect's structures and on the perfect cell, with the atoms held. Those are the states that were stable in r²SCAN or might become so, and the hybrid hasn't tested any other charge. The valence-band top is the perfect cell's highest level, moved by r²SCAN's step from its k-point to the true top, and the gap of 3.0 eV is HSE06's by our DFT code. These values leave out spin–orbit coupling, which narrows the ground state's gap by 0.10 eV.", "As the Fermi level rises through the gap, the defect's charge goes from +2 to 0, then −2. (+2/0) lies 0.35 eV above the valence-band top and 2.66 eV below the conduction-band bottom. It takes more than one electron at once (negative U), and there the charge +1 lies 0.33 eV higher. (0/−2) lies 2.31 eV above the valence-band top and 0.70 eV below the conduction-band bottom. It takes more than one electron at once, but there the charge −1 lies 0.03 eV higher, so near that a negative U isn't shown.", "Counting from the valence-band top, the study from r²SCAN+rVV10's energies, in the same gap, has (+2/0) at 0.34 eV; (0/−1) at 2.22 eV; (−1/−2) at 2.32 eV.", "At a charge of −2, it has 4 Mg at 2.46 Å. At a charge of 0, it has 1 Se at 2.43 Å and 3 Mg at 2.51 to 2.74 Å, and one Se atom has moved 1.2 Å away from it. At a charge of +2, it has 1 Mg at 2.54 Å and 2 Te at 2.62 Å, and one Mg atom has moved 1.1 Å away from it.", "HSE06 often makes so wide a gap too narrow, by a few tenths of an eV or, in the widest, by over 2 eV, so levels may lie further from one edge or both than is given, and one just inside the true gap may be missed.", "Another form of this crystal is 3 meV per atom lower, so this one may be unstable to a distortion that this supercell can't hold."], "on_the_method": {"known_error": "This sort of defect wasn't checked systematically, but donors' levels deeper than 0.1 eV were 0.3 eV from measured ones on average, and anion vacancies' 0.5 eV."}}, "run_times": {"this_property": ["Our DFT code, r²SCAN single point, 2 runs (8 atoms): 9 s (48 k-points) and 21 s (160 k-points) on 4 vCPUs (AMD EPYC).", "Our DFT code, r²SCAN single point with band energies, 3 runs (8 atoms, 48 k-points): from 12 s (bands at 16 k-points) to 26 s (bands at 97 k-points) on 4 vCPUs (AMD EPYC), summing to 50 s.", "Our DFT code, HSE06 single point with band energies (8 atoms, 48 k-points, bands at 1 k-point): 46 s on 16 vCPUs (AMD EPYC).", "Our DFT code, r²SCAN single point with band energies (8 atoms, 80 k-points, bands at 4 k-points): 24 s on 4 vCPUs (Intel Xeon).", "Our DFT code, r²SCAN DFPT Γ-point phonons, permittivity and Born charges with their ground state (8 atoms, 72 k-points, further k-points of its own for the field's response): 55 s on 16 vCPUs (Intel Xeon).", "pydefect, finite-size charge corrections, 21 runs: 1 to 3 s each on 4 vCPUs (AMD EPYC), summing to 45 s.", "Its runs, timed or not, include those on the perfect crystal, and the semilocal search for the defect's structures."]}}